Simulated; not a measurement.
{"formula": "VRhIr6", "space_group": "P4/mmm", "property": "Bader charges", "method": {"name": "r²SCAN, with Bader's analysis of the density", "program": "our DFT code", "known_error": "In our tests on over 100 crystals, our DFT code's and VASP's mean charges of an element differed by 0.01 e in the median, and by about 0.3 e at most, in perchlorates, where our DFT code's match a calculation with all the electrons."}, "notes": ["Sites are numbered by element in the order of the structure's list, and are given only where an element's atoms differ by 0.05 e or more.", "A Bader charge is not an oxidation state: in a salt it's usually smaller, and in an alloy it also counts how the atoms share the space.", "Our own script averages the atoms' charges, and gives any maximum of the density on a bond between two like atoms of a non-metal or metalloid to those atoms.", "Electrons between the atoms, as in an electride, count as an atom's unless the density has a maximum there.", "The values leave out spin–orbit coupling."], "values": {"mean_charges_e": {"V": 1.4, "Rh": 0.15, "Ir": -0.26}, "charges_of_unlike_sites_e": {"Ir1": -0.37, "Ir2": -0.12, "Ir3": -0.26}, "mean_basin_volumes_Å3": {"V": 8.4, "Rh": 12.8, "Ir": 15.1}}, "structure": {"cell": {"a": 3.821, "c": 7.643}, "sites": [["V", "1a", 0, 0, 0], ["Rh", "1b", 0, 0, 0.5], ["Ir", "1c", 0.5, 0.5, 0], ["Ir", "1d", 0.5, 0.5, 0.5], ["Ir", "4i", 0, 0.5, 0.2454]], "relaxed_in": "r²SCAN", "starting_structure": "a calculated one from the Alexandria database"}, "ground_state": {"method": "r²SCAN", "program": "our DFT code", "energy_above_hull_meV_per_atom": 25, "magnetic_order": "none"}, "run_times": {"this_property": ["Our DFT code, r²SCAN single point with Bader charges (8 atoms, 810 k-points): 32 s on 4 vCPUs (AMD EPYC)."]}}